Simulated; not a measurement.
{"material": "amorphous Ge₃₉Te₆₁", "nominal_atomic_percent": {"Ge": 39.0, "Te": 61.0}, "how_its_cells_were_made": "A learned potential (a NEP) cooled 6 melts of about 100 atoms (starting temperature 1200 K) at 0.7 to 2.1 K/ps, under 0.3 GPa, and another, PET-MAD, annealed them. VASP, in r²SCAN+rVV10 without spin, then relaxed each glass's atoms and volume at 0 K. The melts were cooled under a load, which was chosen to bring six trial glasses near their measured densities. So fast a quench leaves more disorder than a real glass has, and the composition may really crystallise or unmix.", "cells": 6, "density": {"method": "The volume that VASP's r²SCAN+rVV10 gave after the learned potential's quench.", "known_error": "It was about 4% under the measured density in 32 chalcogenide glasses and films.", "g_per_cm3": 5.52}, "thermal_conductivity": {"method": "Calculated by the harmonic theory of Allen and Feldman, in r²SCAN+rVV10 without spin, by our plane-wave PAW DFT code. That relaxed each cell's atoms again at its volume, to 0.003 eV/Å, and found its force constants by perturbation theory, at 300 eV and Γ. They were interpolated to 4×4×4 wavevectors. The long-ranged forces of the Born charges are left out in every cell, where the filled and empty levels at that k-point, which may be a defect's, lie within 0.5 eV, and the levels there are smeared by 0.05 eV. A mode's diffusivity sums its couplings to the others by the heat flux, and we gave that sum's delta function a Gaussian's standard deviation of 0.29 to 0.3 meV, which is four spacings of the lower half of the modes. The modes have Bose–Einstein statistics, and the structure is frozen at every temperature. Anharmonicity, the long free paths of sound waves, any electrons' heat and a film's interfaces are left out.", "known_error": "It usually reads low, and it failed its check on changes. For about 35 chalcogenide glasses and films at room temperature, it gave a median of about 0.75 of the measured value, and 0.6 to 1.15 for eight in ten. Most bulk selenides read about 0.7, as did Ge₂Sb₂Te₅, the best-measured film, while one laboratory's films and two Te-rich glasses mostly read high. It followed the changes among bulk Ge–Ga–Se glasses, but among like tellurides it did worse than assuming none. Other temperatures are unchecked, and many such glasses soften or crystallise below 600 K.", "numerical_tests": "In tests on about ten chalcogenide cells, another k-point moved the value at 300 K by up to 4%, and the recommended 500 eV by about 1% at most. Leaving out the Born charges' forces lowered it by 2 to 6%. VASP's force constants, with our own sum, gave 7% more in one cell. Twice the atoms moved GeSe₂'s by −1 ± 3%.", "at_300_k_w_per_m_k": 0.155, "its_standard_error_over_the_cells": 0.004, "by_cell_at_300_k_w_per_m_k": {"1": 0.153, "2": 0.14, "3": 0.15, "4": 0.162, "5": 0.156, "6": 0.168}, "thermal_diffusivity_at_300_k_mm2_per_s": 0.123, "by_temperature_w_per_m_k": {"100 K": 0.146, "150 K": 0.151, "200 K": 0.153, "250 K": 0.154, "300 K": 0.155, "400 K": 0.156, "500 K": 0.156, "600 K": 0.156}}, "minimum_thermal_conductivity": {"method": "Cahill and Pohl's formula, for comparison, with the speeds of sound from Voigt's averages of VASP's r²SCAN+rVV10 elastic constants. For those a learned potential proposed how the ions follow a strain.", "known_error": "It reads high. For about 35 chalcogenides, the value at 300 K was a median 1.3 times the measured one, and 1.1 to 2.1 for eight in ten. Such cells' Young's moduli average about 14% under the measured ones, so the speeds are probably a little low.", "longitudinal_and_transverse_speeds_km_per_s": [2.47, 1.37], "at_300_k_w_per_m_k": 0.28, "at_high_temperature_w_per_m_k": 0.29}, "thermodynamics": {"method": "Our harmonic sums over the same r²SCAN+rVV10 modes of our DFT code, at constant volume.", "known_error": "They weren't checked against measurements. They leave out anharmonicity, expansion, the glass transition and the configurational entropy.", "heat_capacity_j_per_g_k": {"100 K": 0.187, "150 K": 0.21, "200 K": 0.22, "250 K": 0.225, "300 K": 0.228, "400 K": 0.231, "500 K": 0.232, "600 K": 0.233}, "vibrational_entropy_at_300_k_j_per_k_and_mole_of_atoms": 46.7, "zero_point_energy_mev_per_atom": 20.2}, "vibrations": {"method": "Our sums over the same harmonic r²SCAN+rVV10 modes and Allen–Feldman diffusivities of our DFT code, with the cells pooled. A participation ratio is 1 where all atoms share a mode's energy equally.", "known_error": "They weren't checked against measurements. In four cells of various glasses, VASP's wavenumbers agreed within about 5 cm⁻¹ (root mean square). So small a cell describes the lowest band poorly, and overstates a localised mode's participation ratio.", "columns": ["per cent of the modes", "their mean diffusivity in mm²/s", "per cent of the conductivity at 300 K", "their mean participation ratio at Γ"], "by_wavenumber_per_cm": {"0 to 20": [2.4, 0.542, 11.0, 0.38], "20 to 40": [10.6, 0.294, 25.9, 0.46], "40 to 60": [15.4, 0.211, 27.1, 0.48], "60 to 80": [15.9, 0.146, 19.3, 0.46], "80 to 100": [10.2, 0.092, 7.7, 0.35], "100 to 120": [5.6, 0.043, 1.9, 0.18], "120 to 140": [7.3, 0.041, 2.4, 0.21], "140 to 160": [7.4, 0.029, 1.8, 0.16], "160 to 180": [7.8, 0.021, 1.3, 0.12], "180 to 200": [5.1, 0.012, 0.5, 0.08], "200 to 220": [6.2, 0.013, 0.6, 0.08], "220 to 240": [4.7, 0.01, 0.3, 0.06], "240 to 260": [1.0, 0.001, 0.0, 0.03], "260 to 280": [0.4, 0.0, 0.0, 0.02]}}, "notes_on_the_results": {"remarks": ["4 of the 6 melts showed Bragg peaks at first, and ended amorphous only when cooled again, faster."]}, "run_times": ["r²SCAN+rVV10 relaxation, perturbation theory and Allen–Feldman sums in our DFT code, 6 runs (100 atoms): 1,012 to 2,617 s each on 16 vCPUs (AMD EPYC)."]}